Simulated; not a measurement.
{"formula": "SrPt2GaSi", "space_group": "P4/nmm", "property": "electric field gradients and quadrupole couplings", "method": {"name": "r²SCAN", "program": "our DFT code", "known_error": "In our tests on 74 crystals, 83 quadrupole couplings of various elements lay typically 10% from the measured ones, and within 25% four times in five, though small ones can be far off."}, "notes": ["The gradients are for atoms at rest. Vzz is the tensor's principal value of largest size. A coupling is the size of eQVzz/h, for the isotope's tabulated quadrupole moment Q (Stone, IAEA, INDC(NDS)-0833, 2021). A site's number counts its element's sites in the structure's order. The gradients are calculated with harder PAW data than usual, which can change the gradients at elements other than Pt by about a tenth.", "Spin–orbit coupling is left out, which can move the gradients at and beside Pt. In our tests it moved some heavy elements' by next to nothing, and Bi's in Bi₂Se₃ by over half."], "caution": "Some of these results are doubtful; see the notes after them.", "structure": {"origin_choice": 2, "cell": {"a": 4.292, "c": 10.335}, "sites": [["Sr", "2c", 0.25, 0.25, 0.256], ["Pt", "2a", 0.75, 0.25, 0], ["Pt", "2c", 0.25, 0.25, 0.613], ["Ga", "2c", 0.25, 0.25, 0.8663], ["Si", "2b", 0.75, 0.25, 0.5]], "relaxed_in": "r²SCAN", "starting_structure": "a calculated one from the Open Quantum Materials Database"}, "values": {"sites": {"Sr": {"Vzz_1e21_V_per_m2": 1.04, "asymmetry": 0.0, "isotope": "87Sr", "quadrupole_coupling_size_MHz": 7.7, "highest_NQR_line_MHz": 1.28}, "Ga": {"Vzz_1e21_V_per_m2": -3.81, "asymmetry": 0.0, "isotope": "69Ga", "quadrupole_coupling_size_MHz": 15.7, "highest_NQR_line_MHz": 7.87}, "Si": {"Vzz_1e21_V_per_m2": -2.74, "asymmetry": 0.0}}}, "ground_state": {"method": "r²SCAN", "program": "our DFT code", "energy_above_hull_meV_per_atom": 35, "magnetic_order": "none"}, "notes_on_the_results": {"notes": ["At Pt2, a coarser mesh of k-points changes the gradient by 20%.", "By Löwdin's projections, Pt1's d orbitals hold 9.01 electrons, and dxy + dx²−y² − (dxz + dyz)/2 − dz² is −0.10, with z along the axis of Vzz; Pt2's d orbitals hold 8.96 electrons, and dxy + dx²−y² − (dxz + dyz)/2 − dz² is −0.11, with z along the axis of Vzz. These counts move charge from anions to cations, so they compare only between sites with like neighbours, and to about 0.03 electron. A positive imbalance makes Vzz more positive, but uneven p orbitals, which aren't counted, often outweigh it.", "The gradient at Pt1 and Pt2 is what is left of large parts that cancel. In our repeats of gradients over 0.3 × 10²¹ V/m² that passed our other checks, our DFT code's and VASP's sizes differed by over a quarter at 3 of 36 sites of Pd and 12 of 55 of Pt.", "At Sr, Ga and Si, a coarser mesh of k-points may change the gradient by up to a quarter, or by 0.04 × 10²¹ V/m² where it is small.", "The remaining notes are on the crystal's structure and ground state.", "The crystal lies 35 meV per atom above another structure of this formula, one from OQMD in space group P4/nmm too but with its atoms arranged differently."]}, "run_times": {"this_property": ["Our DFT code, r²SCAN single point with electric field gradients (10 atoms, 2,048 k-points, 800 eV cutoff): 56 s on 16 vCPUs (Intel Xeon).", "Our DFT code, r²SCAN single point with electric field gradients (10 atoms, 968 k-points, 800 eV cutoff): 1.7 min on 4 vCPUs (Intel Xeon).", "Our DFT code, r²SCAN single point (10 atoms, 486 k-points): 35 s on 4 vCPUs (Intel Xeon).", "Together these used 24 vCPU-minutes."]}}